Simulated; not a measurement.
{"formula": "GdSiTe3", "space_group": "R-3", "property": "Mössbauer parameters", "of": {"nucleus": "155Gd"}, "method": {"name": "r²SCAN+rVV10", "program": "dft", "known_error": "In our tests its isomer shifts missed 17 measured ones by 0.02 mm/s on average, of a range of 0.7."}, "notes": ["The parameters are for atoms at rest. Velocities are for the γ ray of 86.5 keV. The coupling is eQVzz, for the ground level's tabulated quadrupole moment Q of +1270 mb (Stone, IAEA, INDC(NDS)-0833, 2021).", "The isomer shift is against a source in SmPd₃, from the density at the nucleus by a straight line that is fitted to the measured shifts of 17 sites. Thirteen of those sites are in closely related silicides, and none is in an oxide. In our tests on three metals, Vzz was 0.4 to 1.6 times the measured one.", "Spin–orbit coupling is left out, which can move the gradients at and beside Gd and Te. In our tests it moved some heavy elements' by next to nothing, and Bi's in Bi₂Se₃ by over half.", "The gradients are those of the magnetic state, whose order, uneven filling of the orbitals or slight distortion can give a site a gradient or an asymmetry that the structure's symmetry forbids.", "The remaining notes are on the crystal's structure and ground state.", "Without spin–orbit coupling, a narrow gap in r²SCAN+rVV10 of a compound of Sb, Te, Hg or Tl can be too wide as well as too narrow.", "With spin–orbit coupling a gap in r²SCAN+rVV10 is usually too narrow, so it needn't be nearer the real one than the gap without.", "r²SCAN+rVV10 can choose the wrong magnetic order, or give one to a crystal that really has none."], "caution": "The crystal's structure or ground state is in some doubt; see the notes after the results.", "values": {"sites": {"Gd": {"isomer_shift_mm_per_s": 0.48, "quadrupole_coupling_mm_per_s": -1.36, "Vzz_1e21_V_per_m2": -3.09, "asymmetry": 0.01, "Vzz_axis": "along c"}}}, "structure": {"cell": {"a": 7.305, "c": 21.78}, "sites": [["Gd", "6c", 0, 0, 0.1675], ["Si", "6c", 0, 0, 0.447], ["Te", "18f", 0.0028, 0.3294, 0.5891]], "relaxed_in": "r²SCAN+rVV10", "starting_structure": "a guess, made by putting other elements into another crystal's structure, and relaxing or resizing it with learned potentials"}, "ground_state": {"method": "r²SCAN+rVV10", "program": "dft", "energy_above_hull_meV_per_atom": 2, "magnetic_order": "antiferromagnetic"}, "notes_on_the_results": {"notes": ["No hyperfine field is given, since in our tests at Eu and Gd its contact part was 3 to 8 times the whole measured field.", "The remaining notes are on the crystal's structure and ground state.", "The ground state's band edges weren't searched for again with spin–orbit coupling, so its gap with that may be too wide."]}, "run_times": {"this_property": ["r²SCAN+rVV10 single point with electric field gradients (20 atoms, 64 k-points, spin-polarised): 2.7 min on 16 vCPUs (Intel Xeon)."]}}